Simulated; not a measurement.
{"formula": "NiCu", "space_group": "P6_3/mmc", "property": "shifts of the vibrations at Γ with pressure", "method": {"name": "harmonic modes at Γ, from force constants by displacements in r²SCAN, in cells with 2% less and more volume, with the shape and atoms relaxed, in the same magnetic order", "program": "The DFT code, with our own scripts for the modes and their slopes", "known_error": "In our only test on a metal, Sb, the slope was nearly twice the measured one, while in 14 insulators without moments, half of 62 measured slopes, all under 10 cm⁻¹ per GPa, were met within 0.4."}, "notes": ["A Grüneisen parameter is −d ln ν/d ln V, and a slope is that times the frequency over the bulk modulus, both at zero pressure and 0 K.", "In our tests, two codes' Grüneisen parameters differed by up to 0.15 for lines above 170 cm⁻¹, and mostly by up to 0.4 for those from 90 to 150, and none under 90 was compared. For a line near 90 cm⁻¹ that pressure softens fast, they were −5.9 and −4.4.", "In our tests on 20 non-magnetic metals in r²SCAN, 1.5 times the k-points along each axis changed the highest line's Grüneisen parameter by 3% or less in 18, and by 10 and 14% in the other two.", "The k-points can move a metal's low modes far: in our tests a denser mesh raised one by half in one metal, and made a large imaginary one real in another."], "caution": "Some of these results are doubtful; see the notes after them.", "structure": {"cell": {"a": 2.478, "c": 8.193}, "sites": [["Ni", "2c", "1/3", "2/3", 0.25], ["Cu", "2a", 0, 0, 0]], "relaxed_in": "r²SCAN", "starting_structure": "a calculated one from the Alexandria database"}, "values": {"highest_mode_slope_cm-1_per_GPa": 3.5, "highest_mode_gruneisen_parameter": 2.29, "least_gruneisen_parameter_of_modes_from_50_cm-1": 1.6, "modes": [{"frequency_cm-1": 90, "symmetry": "E2u", "allowed_in": "neither Raman nor infrared", "gruneisen_parameter": 1.6, "slope_cm-1_per_GPa": 0.8, "kinetic_energy_and_motion": "Cu 100%"}, {"frequency_cm-1": 91, "symmetry": "E2g", "allowed_in": "Raman", "gruneisen_parameter": 1.6, "slope_cm-1_per_GPa": 0.8, "kinetic_energy_and_motion": "Ni 100%"}, {"frequency_cm-1": 128, "symmetry": "E1u", "allowed_in": "infrared", "gruneisen_parameter": 1.6, "slope_cm-1_per_GPa": 1.1, "kinetic_energy_and_motion": "Ni 52%, Cu 48%"}, {"frequency_cm-1": 211, "symmetry": "B2u", "allowed_in": "neither Raman nor infrared", "gruneisen_parameter": 2.14, "slope_cm-1_per_GPa": 2.4, "kinetic_energy_and_motion": "Cu 100%"}, {"frequency_cm-1": 218, "symmetry": "B1g", "allowed_in": "neither Raman nor infrared", "gruneisen_parameter": 2.18, "slope_cm-1_per_GPa": 2.5, "kinetic_energy_and_motion": "Ni 100%"}, {"frequency_cm-1": 289, "symmetry": "A2u", "allowed_in": "infrared", "gruneisen_parameter": 2.29, "slope_cm-1_per_GPa": 3.5, "kinetic_energy_and_motion": "Ni 52%, Cu 48%"}], "bulk_modulus_GPa": 192, "percent_change_of_axes_for_1_percent_of_volume": {"a": 0.33, "c": 0.34}}, "ground_state": {"method": "r²SCAN", "program": "dft", "energy_above_hull_meV_per_atom": 49, "magnetic_order": "antiferromagnetic", "kind_of_order_is_decided_in_this_method": false}, "notes_on_the_results": {"notes": ["If it's really a metal, free electrons largely hide the infrared lines.", "A separate calculation of its harmonic spectrum, by frozen waves, found no imaginary mode at its own wavevectors.", "The remaining notes are on the crystal's structure and ground state.", "Another structure of this formula, one from the Materials Project in space group R-3m, lies 10 meV per atom below the crystal.", "The magnetic order is undecided, since the lowest states are too close to rank with confidence. DFT often gives a metal weak moments that the real one lacks, so this one's may not be real."]}, "run_times": {"this_property": ["r²SCAN relaxation in a fixed cell, 5 runs (4 atoms, 5,832 k-points, spin-polarised, 1 step): 16 to 18 s each on 16 vCPUs (AMD EPYC), summing to 84 s.", "r²SCAN finite-difference Γ-point phonons with their ground state, 3 runs (4 atoms, 5,408 k-points, spin-polarised): 3.5 to 6.0 min each on 16 vCPUs (AMD EPYC), summing to 15 min.", "Together these used 4.4 vCPU-hours."]}}